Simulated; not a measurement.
{"formula": "AcZnPa2N5", "space_group": "I4/mcm", "property": "refractive index and optical absorption", "method": {"name": "r²SCAN by independent particles, moved to HSE06's gap, without excitons, local fields, phonons or spin–orbit coupling", "program": "dft", "known_error": "In our tests on 54 crystals with direct gaps over 1.2 eV, it missed the refractive index measured below the gap by 3% on average, while Abbe numbers were about a quarter too high, and absorption near the edge was often only half the measured."}, "notes": ["If p, d or f levels of Pa form a band edge, spin–orbit coupling mixes them, which can brighten a weak or forbidden transition, though not one that parity forbids, and can shrink the spread between polarisations. r²SCAN misplaces the f levels of Pa, so the transitions from or to them are unreliable.", "The onsets share the error of HSE06's gap. In our three tests on gaps that end in an empty f level, HSE06 without spin–orbit coupling lay 0 to 1.1 eV above the measured optical gap.", "The remaining notes are on the crystal's structure and ground state.", "Few compounds of Pa have been made, so a missing competing phase is likelier than usual."], "caution": "Some of these results are doubtful; see the notes after them.", "values": {"refractive_index_at_long_wavelengths": 3.04, "electronic_permittivity": 9.24, "refractive_index_at_589_nm": 3.47, "refractive_index_at_589_nm_by_polarisation": {"across c": 3.56, "along c": 3.28}, "birefringence_at_long_wavelengths": 0.2, "birefringence_at_589_nm": 0.279, "abbe_number": null, "onset_of_direct_absorption_at_1_per_μm_eV": 1.89, "onset_above_band_gap_eV": 0.38, "onset_of_direct_absorption_at_10_per_μm_eV": 2.53, "direct_absorption_at_589_nm_per_μm": 1.9, "efficiency_of_an_ideal_solar_cell_0.5_μm_thick_by_direct_absorption_percent": 20.2}, "structure": {"cell": {"a": 6.65, "c": 11.49}, "sites": [["Zn", "4b", 0, 0.5, 0.25], ["Ac", "4a", 0, 0, 0.25], ["Pa", "8h", 0.1772, 0.6772, 0], ["N", "4c", 0, 0, 0], ["N", "16l", 0.154, 0.654, 0.3715]], "relaxed_in": "r²SCAN", "starting_structure": "a calculated one from the Alexandria database"}, "ground_state": {"method": "r²SCAN", "program": "dft", "energy_above_hull_meV_per_atom": 0, "magnetic_order": "none"}, "notes_on_the_results": {"notes": ["Every transition is moved up by 0.54 eV, which makes the least direct gap 1.64 eV, as in HSE06. The band gap in HSE06 is 1.51 eV, and without phonons nothing is absorbed between the two.", "The transition across r²SCAN's least direct gap, at Γ, is weak: its Kane energy 2|p|²/m is 0.07 eV, as a mean over polarisations (0.11 across c and 0.00 along c). That is summed over the 2 transitions within about 0.03 eV of the lowest. The first transition at that point whose mean Kane energy is 1 eV or more lies 0.91 eV higher.", "Some polarisation reaches 1 per μm at 1.79 eV, and at 2.31 eV all of them do, a spread of 0.52 eV. By axis, it is first reached at 1.79 eV across c and 2.31 eV along c.", "Up to 9 eV, the mean ε₂, smoothed by 0.1 eV, has peaks of 12 at 3.5 eV and 8.2 at 8.0 eV.", "Light of 589 nm lies above the direct gap, so the index there is the real part of a complex one, which we haven't tested and which can change fast with the wavelength. The mean index rises by 0.5150 from 656 to 486 nm, for an Abbe number of 4.8, which doesn't count, since the crystal absorbs at or near those wavelengths.", "Sunlight (AM1.5G) offers 28.5 mA/cm² above the band gap of 1.51 eV, of which a film 500 nm thick on a mirror, with no reflection at its front, absorbs 18.2 by direct transitions. With only the radiative loss of a perfect absorber with that gap, a film's efficiency would be 20.2%.", "Spin–orbit coupling, which is left out, narrows the band gap by 0.09 eV, but hardly changes the least direct one.", "The remaining notes are on the crystal's structure and ground state.", "At its size, the gap in r²SCAN is typically 20 to 40% too narrow, by our tests, and can be under half the real one."]}, "run_times": {"this_property": ["HSE06 single point with band energies (18 atoms, 75 k-points, bands at 3 k-points): 4.2 min on 32 vCPUs (Intel Xeon).", "r²SCAN single point with independent-particle optics, 2 runs (18 atoms, 147 k-points): 33 s (1 k-point for the optics, 96 empty bands) and 12 min (127 empty bands, k·p interpolation between the k-points) on 4 vCPUs (Intel Xeon).", "Together these used 3.1 vCPU-hours."]}}